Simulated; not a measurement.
{"formula": "Pt2Ag2Au3", "space_group": "C2/m", "property": "Mössbauer parameters", "of": {"nucleus": "197Au"}, "method": {"name": "r²SCAN", "program": "dft", "known_error": "Those of linear gold(I) were 11 to 38% too small, and those of square-planar gold(III) up to 1.9 mm/s off, most of all where the measured one is near zero."}, "notes": ["Spin–orbit coupling is left out, which can move the gradients at and beside Pt and Au. In our tests it moved some heavy elements' by next to nothing, and Bi's in Bi₂Se₃ by over half."], "values": {"sites": {"Au1": {"isomer_shift_mm_per_s": null, "quadrupole_splitting_mm_per_s": -0.98, "Vzz_1e21_V_per_m2": -9.04, "asymmetry": 0.39, "Vzz_axis": "at 13° to its shortest bond (to Pt)"}, "Au2": {"isomer_shift_mm_per_s": null, "quadrupole_splitting_mm_per_s": 0.48, "Vzz_1e21_V_per_m2": 4.51, "asymmetry": 0.1, "Vzz_axis": "at 50° to its shortest bond (to Pt)"}}}, "structure": {"cell": {"a": 9.019, "b": 4.114, "c": 6.371, "beta": 98.39}, "sites": [["Pt", "4i", 0.1417, 0, 0.4276], ["Ag", "4i", 0.4265, 0, 0.2901], ["Au", "2a", 0, 0, 0], ["Au", "4i", 0.2862, 0, 0.8497]], "relaxed_in": "r²SCAN", "starting_structure": "a calculated one from the Alexandria database"}, "ground_state": {"method": "r²SCAN", "program": "dft", "energy_above_hull_meV_per_atom": 46, "magnetic_order": "none"}, "notes_on_the_results": {"notes": ["The parameters are for atoms at rest. Velocities are for the γ ray of 77.3 keV. The splitting has the sign of eQVzz, for the ground level's tabulated quadrupole moment Q of +547 mb (Stone, IAEA, INDC(NDS)-0833, 2021). A site's number counts its element's sites in the structure's order.", "At Au1 the isomer shift comes out as −0.18 mm/s.", "At Au2 the isomer shift comes out as −0.20 mm/s.", "By Löwdin's projections in the DFT code, Au1's d orbitals hold 9.76 electrons, and dxy + dx²−y² − (dxz + dyz)/2 − dz² is +0.03, with z along the axis of Vzz; Au2's d orbitals hold 9.76 electrons, and dxy + dx²−y² − (dxz + dyz)/2 − dz² is −0.01, with z along the axis of Vzz. These counts move charge from anions to cations, so they compare only between sites with like neighbours, and to about 0.03 electron. A positive imbalance makes Vzz more positive, but uneven p orbitals, which aren't counted, often outweigh it.", "The isomer shift is against a source in Pt, from the density at the nucleus by a straight line that is fitted to the measured shifts of 12 sites. It misses those by nearly a fifth of their range, so the shift isn't given as a value."]}, "run_times": {"this_property": ["r²SCAN single point with electric field gradients (7 atoms, 3,520 k-points): 30 s on 16 vCPUs (Intel Xeon).", "r²SCAN single point with electric field gradients on a coarser k-mesh as a check (7 atoms, 1,600 k-points): 2.1 min on 4 vCPUs (Intel Xeon).", "r²SCAN single point (7 atoms, 784 k-points): 16 s on 16 vCPUs (AMD EPYC).", "Together these used 21 vCPU-minutes."]}}